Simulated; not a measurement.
{"formula": "CaVP2O7", "space_group": "P-1", "property": "refractive index and optical absorption", "method": {"name": "r²SCAN+U by independent particles, moved to HSE06's gap, without excitons, local fields, phonons or spin–orbit coupling", "program": "dft", "known_error": "We have no test on magnets, and in our tests on 54 other crystals with direct gaps over 1.2 eV, it missed the refractive index measured below the gap by 3% on average."}, "notes": ["In a magnet one shift for all transitions is crude, and those within an ion's own shell, which colour many such crystals, are missing.", "The onsets share the error of HSE06's gap. In our tests on seven magnetic oxides of Ti or V, HSE06's gap was 0.9 to 2.2 eV wider than the measured one.", "The remaining notes are on the crystal's structure and ground state.", "In our tests on oxides, the gap in r²SCAN with a U missed measured ones by 0.5 eV on average, and was about as often too wide as too narrow.", "r²SCAN+U can choose the wrong magnetic order, or give one to a crystal that really has none."], "caution": "The crystal's structure or ground state is in some doubt; see the notes after the results.", "structure": {"cell": {"a": 6.606, "b": 6.59, "c": 6.493, "alpha": 82.97, "beta": 87.29, "gamma": 66.02}, "sites": [["Ca", "2i", 0.1896, 0.2636, 0.3715], ["V", "2i", 0.2224, 0.8988, 0.8509], ["P", "2i", 0.2585, 0.7646, 0.3572], ["P", "2i", 0.3215, 0.3631, 0.8725], ["O", "2i", 0.1388, 0.9457, 0.178], ["O", "2i", 0.1403, 0.6182, 0.4351], ["O", "2i", 0.1468, 0.6003, 0.8733], ["O", "2i", 0.2571, 0.2079, 0.7636], ["O", "2i", 0.3051, 0.8839, 0.5248], ["O", "2i", 0.4239, 0.2578, 0.086], ["O", "2i", 0.4844, 0.6002, 0.2684]], "relaxed_in": "r²SCAN+U (U = 1 eV on V)", "starting_structure": "a calculated one from the Materials Project"}, "values": {"refractive_index_at_long_wavelengths": 1.7, "electronic_permittivity": 2.88, "refractive_index_at_589_nm": 1.71, "refractive_index_at_589_nm_by_polarisation": {"at 17° from a": 1.7, "nearly perpendicular to the ab plane": 1.71, "at 8° from b": 1.72}, "birefringence_at_long_wavelengths": 0.023, "birefringence_at_589_nm": 0.024, "abbe_number": 65, "onset_of_direct_absorption_at_1_per_μm_eV": 4.7, "onset_above_band_gap_eV": 0.47, "onset_of_direct_absorption_at_10_per_μm_eV": 8.16, "direct_absorption_at_589_nm_per_μm": 0, "efficiency_of_an_ideal_solar_cell_0.5_μm_thick_by_direct_absorption_percent": 0.0}, "ground_state": {"method": "r²SCAN+U", "program": "dft", "energy_above_hull_meV_per_atom": 0, "magnetic_order": "antiferromagnetic"}, "notes_on_the_results": {"notes": ["Every transition is moved up by 0.92 eV, which makes the least direct gap 4.24 eV, as in HSE06. That is also its band gap.", "The transition across r²SCAN+U's least direct gap is forbidden or nearly so: its Kane energy 2|p|²/m is under 0.01 eV. No transition at that point up to 3.0 eV higher has a mean Kane energy of 1 eV.", "Direct absorption that is under 1 per μm, but can still matter in a thick piece, begins at the least direct gap of 4.24 eV.", "Some polarisation reaches 1 per μm at 4.67 eV, and at 4.77 eV all of them do, a spread of 0.10 eV. The first polarisation lies at 8° from b and the last at 31° from a, 88° apart.", "Up to 11 eV, the mean ε₂, smoothed, has peaks of 0.16 at 4.9 eV and 0.20 at 5.8 eV.", "The remaining notes are on the crystal's structure and ground state.", "The crystal's relaxation moved far from the starting structure."]}, "run_times": {"this_property": ["HSE06 single point with band energies (44 atoms, 12 k-points, bands at 7 k-points, spin-polarised): 1.7 min on 16 vCPUs (AMD EPYC).", "r²SCAN+U single point with independent-particle optics, 2 runs (44 atoms, 90 k-points, spin-polarised): 1.9 min (1 k-point for the optics, 105 empty bands) and 57 min (157 empty bands) on 16 vCPUs (AMD EPYC).", "Together these used 16 vCPU-hours."]}}